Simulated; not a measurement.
{"formula": "CaYAlO4", "space_group": "I4mm", "property": "Seebeck coefficient against doping and temperature", "of": {"carriers": "electrons"}, "method": {"name": "Boltzmann equation at a constant relaxation time, on r²SCAN's bands with spin–orbit coupling", "program": "The DFT code and BoltzTraP2 26.3.1", "known_error": "In our only tests with gaps over 1 eV in r²SCAN, on three oxides and TiCoSb, whose gaps reach 2.2 eV, it fell short of all 14 measured coefficients, typically by a third."}, "notes": ["BoltzTraP2 interpolated the bands from 144 k-points that symmetry leaves distinct, and misses further points near the edges by about 1 meV.", "Each mass is that of one parabolic band with as many electrons and the same conductivity or Seebeck coefficient.", "The values without an axis are for grains of all orientations side by side.", "While one sign of carrier conducts, the coefficient depends on how the relaxation time changes with energy, and not on its length. The second set of values has scattering in proportion to the density of states, which in doped crystals missed measurements by more, nearly always falling short, and sometimes had the wrong sign.", "The highest power factor is sought among the dopings of 10¹⁷ to 10²¹ per cm³ that give the coefficient the carriers' own sign, and leave the Fermi level within 0.5 eV of the gap.", "Doping only moves the Fermi level in the static crystal's bands, which is crude at 10²¹ per cm³. Phonon drag and polarons are left out, and whether the crystal can be so doped or so heated isn't calculated.", "The remaining notes are on the crystal's structure and ground state.", "The gap in r²SCAN is typically 20 to 30% too narrow, by our tests."], "caution": "Some of these results are doubtful; see the notes after them.", "structure": {"cell": {"a": 3.639, "c": 11.803}, "sites": [["Ca", "2a", 0, 0, 0], ["Y", "2a", 0, 0, 0.2847], ["Al", "2a", 0, 0, 0.6378], ["O", "2a", 0, 0, 0.4735], ["O", "2a", 0, 0, 0.8108], ["O", "4b", 0, 0.5, 0.1487]], "relaxed_in": "r²SCAN", "starting_structure": "a calculated one from the Materials Project"}, "values": {"net_doping_per_cm3": [1e+18, 1e+19, 1e+20, 1e+21], "seebeck_coefficient_microvolt_per_K": {"300 K": [-428, -236, -81, null], "600 K": [-518, -322, -142, null], "900 K": [-572, -374, -187, null]}, "seebeck_coefficient_with_scattering_by_density_of_states_microvolt_per_K": {"300 K": [-379, -192, -54, null], "600 K": [-470, -275, -104, null], "900 K": [-521, -325, -142, null]}, "seebeck_coefficient_by_axis_microvolt_per_K": {"a": {"300 K": [-428, -236, -81, null], "600 K": [-519, -323, -143, null], "900 K": [-573, -376, -188, null]}, "c": {"300 K": [-428, -235, -80, null], "600 K": [-517, -320, -140, null], "900 K": [-568, -371, -182, null]}}, "conductivity_over_relaxation_time_1e18_per_ohm_m_s": {"300 K": [0.047, 0.46, 4.5, null], "600 K": [0.045, 0.45, 4.4, null], "900 K": [0.044, 0.44, 4.3, null]}, "conductivity_over_relaxation_time_by_axis_1e18_per_ohm_m_s": {"a": {"300 K": [0.051, 0.51, 5.0, null], "600 K": [0.05, 0.5, 4.9, null], "900 K": [0.049, 0.49, 4.8, null]}, "c": {"300 K": [0.037, 0.37, 3.6, null], "600 K": [0.036, 0.36, 3.5, null], "900 K": [0.035, 0.35, 3.4, null]}}, "fermi_level_above_the_conduction_band_bottom_eV": {"300 K": [-0.06, 0.0, 0.12, null], "600 K": [-0.18, -0.06, 0.11, null], "900 K": [-0.32, -0.14, 0.08, null]}, "conductivity_mass_in_electron_masses": {"300 K": [0.61, 0.61, 0.62, null], "600 K": [0.62, 0.62, 0.64, null], "900 K": [0.64, 0.64, 0.65, null]}, "seebeck_mass_in_electron_masses": {"300 K": [0.6, 0.6, 0.61, null], "600 K": [0.61, 0.61, 0.61, null], "900 K": [0.61, 0.61, 0.61, null]}, "highest_power_factor_over_relaxation_time_1e10_W_per_m_K2_s": {"300 K": 3.3, "600 K": 9.0, "900 K": 16}, "doping_at_that_power_factor_per_cm3": {"300 K": 4e+19, "600 K": 1e+20, "900 K": 2e+20}, "seebeck_coefficient_at_that_power_factor_microvolt_per_K": {"300 K": -129, "600 K": -135, "900 K": -138}, "gap_of_these_bands_eV": 4.09}, "ground_state": {"method": "r²SCAN", "program": "dft", "energy_above_hull_meV_per_atom": 16, "magnetic_order": "none"}, "notes_on_the_results": {"notes": ["The bands have a gap of 4.09 eV, against a gap of 4.09 eV without spin–orbit coupling.", "Within 0.3 eV of their bottom, the conduction bands have minima at the zone-boundary point k = (0, 0, 1) (one valley). Here k is in the reciprocal axes of the conventional cell. Valleys with a barrier of under 15 meV between them count as one.", "A null Seebeck coefficient at one doping is where the Fermi level would lie over 0.5 eV beyond the gap, which wasn't calculated."]}, "run_times": {"this_property": ["r²SCAN+SOC single point with band energies, 2 runs (7 atoms, 147 k-points): 4 s (bands at 60 k-points) and 8 s (bands at 92 k-points) on 16 vCPUs.", "r²SCAN+SOC single point with band energies (7 atoms, 147 k-points, bands at 32 k-points): 16 s on 4 vCPUs (Intel Xeon).", "BoltzTraP2, band interpolation and Boltzmann transport (7 atoms, 14 bands, 144 irreducible k-points): 9 s on 4 vCPUs (Intel Xeon).", "BoltzTraP2, band interpolation and search for valleys (7 atoms, 14 bands, 144 irreducible k-points): 3 s on 4 vCPUs (Intel Xeon).", "Together these used 5.1 vCPU-minutes."]}}